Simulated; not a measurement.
{"formula": "Ba6PdAu2", "space_group": "Pnnm", "property": "orbital make-up of the electronic states", "method": {"name": "r²SCAN, with Löwdin's projections of the states", "program": "our DFT code", "known_error": "In our tests on 61 crystals, our DFT code and VASP agreed within 0.05 eV on a centre and 1 point on a share nine times in ten, but another choice of orbitals often changes a share by 10 to 60% of itself, and typically moves a centre by 0.1 eV, or by 0.3 for an early metal's d and 0.7 for a metal's p."}, "notes": ["Our DFT code projects the states on free atoms' orbitals, made orthogonal by Löwdin's method, and our own script averages over energy, so counts and shares are approximate.", "A shell's centre is the mean energy of the middle 80% of its filled states, over all its element's atoms, and its marks are the means around their 10% and 90% points. Its count includes its share of the bonds, so a formally empty shell has one too.", "Energies are from the Fermi level, and states are counted down to −12 eV, or −17 for Ba 5p. A shell may have gaps between its marks, so its centre is a mean and needn't be a level. Weight in a distant band can pull a mark far out, and the centre too.", "Densities of states are of both spins, and are converged to about 5%, except beside narrow peaks and in dips. Those at the Fermi level are averaged over about 0.1 eV, so beside a steep edge they take in its tail.", "The rest of the states lies in shells that aren't named, such as most elements' outer s, or in no orbital, as between the atoms. Most metals' empty p shells aren't projected on, so their neighbours' counts and shares take in part of that weight.", "The empty d shell of Ba is projected on for the shares, and not for the counts.", "The d shell of Ba is wide enough to take in part of the neighbours' states, so its weight at the Fermi level can be too high.", "These states are calculated without spin–orbit coupling, which would split Au 5d and Ba 5p."], "values": {"filled_shells": {"Ba 5p": {"electrons_per_atom": 6.0, "centre_eV": -14.54, "lower_mark_eV": -14.7, "upper_mark_eV": -14.4}, "Pd 4d": {"electrons_per_atom": 9.7, "centre_eV": -3.0, "lower_mark_eV": -3.1, "upper_mark_eV": -2.9}, "Au 5d": {"electrons_per_atom": 9.8, "centre_eV": -4.85, "lower_mark_eV": -4.9, "upper_mark_eV": -4.8}}, "states_at_the_fermi_level_per_eV_per_atom": 0.63, "mean_states_per_eV_per_atom_in_ranges_from_the_fermi_level": {"−1.5 to 0 eV": 0.59, "−0.3 to 0 eV": 0.58, "0 to 0.3 eV": 0.69, "0 to 1.5 eV": 1.51}, "shares_at_the_fermi_level_percent": {"Ba 5d": 64, "Pd 4d": 1, "Au 5d": 1, "the rest": 34}, "states_at_the_fermi_level_per_eV_per_atom_of_its_element": {"Ba 5d": 0.61, "Pd 4d": 0.036, "Au 5d": 0.014}}, "structure": {"cell": {"a": 7.665, "b": 8.145, "c": 13.852}, "sites": [["Ba", "4g", 0.2235, 0.3279, 0], ["Ba", "8h", 0.2374, 0.8356, 0.1623], ["Pd", "2a", 0, 0, 0], ["Au", "4f", 0, 0.5, 0.1761]], "relaxed_in": "r²SCAN", "starting_structure": "a calculated one from the Alexandria database"}, "ground_state": {"method": "r²SCAN", "program": "our DFT code", "energy_above_hull_meV_per_atom": 0, "magnetic_order": "none"}, "notes_on_the_results": {"notes": ["Within 1.5 eV of the Fermi level the density of states, per eV and atom and averaged over about 0.1 eV, is highest (2.13) at +0.70 eV. Within 1.5 eV of the Fermi level it is lowest (0.072) at the lower end of that range."]}, "run_times": {"this_property": ["Our DFT code, r²SCAN single point with density of states, 2 runs (18 atoms, 75 k-points, 360-point k-mesh for the density of states): 1.8 to 1.9 min each on 16 vCPUs (Intel Xeon).", "Of these, the runs added for the analysis of the shells (methods run: r²SCAN) used 30 vCPU-minutes.", "Of these, the runs added for the analysis of the Fermi level (methods run: r²SCAN) used 29 vCPU-minutes.", "A calculation may also rest on runs that weren't added for it."]}}